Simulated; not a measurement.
{"formula": "Cu3Mo2O9", "space_group": "Pnma", "property": "vacancy", "of": {"defect": "O vacancy", "charge": 0}, "method": {"name": "r²SCAN supercell, relaxed in a fixed cell", "program": "dft", "known_error": "In 25 pure metals the vacancy's energy was 0.3 eV from the measured one on average and up to 1.1 eV off, and O's in twelve oxides 0.8 eV and up to 1.9; no alloy or metallic compound was checked, and of magnetic compounds only two oxides, whose O vacancies were 0.3 and 0.9 eV too high."}, "notes": ["Those differ slightly, which adds to the error of any difference between the runs, and can by itself fail a check.", "Only the neutral defect was calculated, though in a crystal with a gap a charged one may cost less.", "An element's sites are numbered in the order in which the structure lists them.", "The remaining notes are on the crystal's structure and ground state.", "A real form can lie above another if it is made at high pressure or temperature. DFT can also misrank two forms, as r²SCAN puts rutile above anatase, and hcp Co above bcc.", "r²SCAN can choose the wrong magnetic order, or give one to a crystal that really has none."], "caution": "The crystal's structure or ground state is in some doubt; see the notes after the results.", "values": {"formation_energy_with_its_atom_put_in_its_element_eV": null, "element_as": null, "change_of_net_moment_muB": null}, "structure": {"cell": {"a": 7.776, "b": 6.836, "c": 14.595}, "sites": [["Cu", "4a", 0, 0, 0], ["Cu", "4c", 0.156, 0.25, 0.1344], ["Cu", "4c", 0.3022, 0.25, 0.9327], ["Mo", "4c", 0.1379, 0.25, 0.3813], ["Mo", "4c", 0.2493, 0.25, 0.6583], ["O", "4c", 0.0435, 0.25, 0.607], ["O", "4c", 0.0932, 0.25, 0.0066], ["O", "4c", 0.176, 0.25, 0.2625], ["O", "4c", 0.2232, 0.25, 0.7749], ["O", "4c", 0.4185, 0.25, 0.0975], ["O", "8d", 0.1279, 0.5373, 0.1231], ["O", "8d", 0.2313, 0.0358, 0.431]], "relaxed_in": "r²SCAN", "starting_structure": "a calculated one from the Materials Project"}, "ground_state": {"method": "r²SCAN", "program": "dft", "energy_above_hull_meV_per_atom": 10, "magnetic_order": "antiferromagnetic"}, "notes_on_the_results": {"notes": ["Its energy isn't settled. Of the 78 atoms over 5.0 Å away, it moves 1 by more than the 0.5 Å that is allowed. The largest such move is O's 0.65 Å, so the supercell may be too small for it, or the crystal unstable. In a supercell of 112 atoms that repeats every 10.4 Å, the calculation gave 2.69 eV for the vacancy on O2, against O₂ molecules. The cell's net moment changed by 4.00 μB. A lone vacancy's energy in this crystal may be very different, so nothing here counts as a value. A learned potential (PET-OMat) gave DFT its first guess.", "The remaining notes are on the crystal's structure and ground state.", "The crystal's relaxation began in space group Pna2_1 with 56 atoms in the primitive cell, and ended within 0.03 Å of the higher symmetry of space group Pnma.", "Another structure of this formula, one from the Materials Project in space group P-1, lies 7 meV per atom below the crystal.", "In its magnetic order, a distortion shifts atoms by up to 0.01 Å, which is averaged out in the structure that is given.", "Without a U, the gap in r²SCAN of a compound with moments on an open d shell can be several times too narrow."]}, "run_times": {"this_property": ["The learned potential PET-OMat, relaxations of a supercell with a vacancy (111 atoms, 18 defect positions): 13 min on 16 vCPUs (Intel Xeon).", "r²SCAN relaxation in a fixed cell, 34 runs (4 k-points, spin-polarised): from 2.0 min (111 atoms, 5 steps) to 6.7 min (111 atoms, 21 steps) on 16 vCPUs (AMD EPYC), summing to 1.9 h.", "r²SCAN single point, 52 runs (spin-polarised): from 28 s (56 atoms, 8 k-points) to 7.7 min (111 atoms, 16 k-points) on 16 vCPUs (AMD EPYC), summing to 95 min.", "r²SCAN relaxation in a fixed cell, 2 runs (111 atoms, 4 k-points, spin-polarised): 45 min (13 steps) and 89 min (25 steps) on 16 vCPUs (AMD EPYC).", "r²SCAN relaxation in a fixed cell, 2 runs (111 atoms, 4 k-points, spin-polarised, 11 steps): 1.7 to 2.1 h each on 32 vCPUs (AMD EPYC).", "r²SCAN relaxation in a fixed cell, with its SCF unconverged, 2 runs (111 atoms, 4 k-points, spin-polarised): 12 to 16 min each on 16 vCPUs (AMD EPYC).", "r²SCAN single point, 2 runs (111 atoms, 4 k-points, spin-polarised): 4.2 min each on 16 vCPUs (AMD EPYC).", "Together these used 229 vCPU-hours.", "Its runs, timed or not, include those on the perfect crystal, but not any shared ones behind its element's energy."]}}